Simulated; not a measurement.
{"property": "core-level binding energies and their shifts (XPS)", "surface": "Ru(0001), with a quarter layer of O in hcp hollows (2×2)", "species": "Mo(C6H6)2 (bis(benzene)molybdenum), after a reaction on the surface. It is split into C6H6Mo (bonded to the surface's O and Ru) and C6H6 (with no bond to the surface). Within the adsorbate 6 Mo–C bonds opened.", "structure_from": "r²SCAN+rVV10 in our DFT code relaxed it, after a search with a learned potential. That search was for the whole adsorbate and met this product on the way, so other products may lie lower, and the barrier to it wasn't calculated. In that functional it lies at -2.84 eV from the clean slab and the free adsorbate.", "series": ["Core levels of the products of the adsorption of compounds of Mo on Ru(0001), with a quarter layer of O in hcp hollows (2×2), changing the ligands", "Core levels of the products of the adsorption of Mo(C6H6)2 on metals with adsorbed O, changing the metal, with its usual cover of O", "Core levels of the products of the adsorption of Mo(C6H6)2 on the metals, nitrides and oxides that meet in selective deposition, changing the surface", "Core levels of the products of the adsorption of Mo(C6H6)2 on Ru(0001), changing how the surface is ended"], "slab": "The slab was cut from the bulk crystal, with 4 atomic layers. The lowest 2 are held at the bulk's places. Here its cell has 64 Ru, 4 O, Mo, 12 C and 12 H in all, on 1.01 nm², which makes 0.99 of the added species per nm².", "definition": "A binding energy is the energy that takes one electron out of that atom's core shell, with the other electrons relaxed and the nuclei held, as in the main line of an X-ray photoelectron spectrum (XPS). It counts from the Fermi level. For a shift from a gas, the clean face's work function is added. A shift is this line less the other, so that a positive one is a higher binding energy. Its initial-state part is the change in the depth of the shell's Kohn–Sham level without a hole, and its final-state part is the rest, which is negative where the hole is better screened. Satellites, multiplets and vibrations are left out.", "method": "Plane-wave PAW DFT in VASP 6.6.1, in r²SCAN, RPBE and PBEsol, all on that one structure, with a cutoff of 450 eV, real-space projectors, Gaussian smearing of 0.15 eV, a shifted 3×3 mesh, and the Coulomb kernel cut off across the vacuum. The PAW files are Ru, O, Mo_sv, C and H. Each energy is the difference of two self-consistent total energies, with and without the hole (ΔSCF). The hole is spherical and has no spin, and the rest of the core is frozen. The runs have no spin. The electron goes to the Fermi level. Our own classical correction, for a charge and its mirror image with the calculated dipole, takes out the repulsion of the hole's periodic images. Charges are Bader's, from critic2, and count the hole's own. They're only a rough guide to a shift, since a hole makes its atom's basin swell, and the border between two atoms of one element moves easily. So a species' gain of Bader electrons overstates what the hole draws from the slab, most of all where its atom is bonded to the surface. A bond here is a distance within about 0.4 Å of the sum of two covalent radii.", "scale": "The calculation gives only differences, so each functional is made to match one measured line of each element, which no shift depends on: Mo 3d5/2 at 227.9 eV from the Fermi level in molybdenum (as given by the X-Ray Data Booklet); C 1s at 290.84 eV in CH4 gas (as given by Wang and Chong, 2025); Ru 3d5/2 at 280 eV from the Fermi level in ruthenium (as given by the X-Ray Data Booklet); O 1s at 539.9 eV in H2O gas (as given by Ozaki et al., 2016).", "known_errors": "Our lab check was on faces of metals, clean and with atoms or small molecules. r²SCAN missed 19 measured shifts of the substrate's own top atoms by 0.07 eV on average, or 20% of their mean size (RPBE by 0.06 eV and PBEsol by 0.06 eV), and by 0.1 at most, and had the right sign in 15 of the 15 of 0.2 eV or more. It missed 34 binding energies by 0.20 eV on average, or 0.05% (RPBE by 0.26 eV and PBEsol by 0.27 eV), and by 0.7 at most. In a change of those from one species or surface to another it missed by 0.29 eV, or 23% of the changes' mean size. That met our own marks. It had no case like this one, with such a species on this sort of substrate, so these values' errors may be larger. A transition metal's own line in a compound is less sure: r²SCAN missed 6 measured shifts of Ti, Cr, Fe and Co between gases by 0.45 eV on average, or 18% (HSE06 by 0.30 eV). The scale of Mo is set in a metallic crystal, and carries over to other materials less well. On such scales r²SCAN's binding energies of gases were off from measurements by -0.1 to +0.1 eV for Sn, -1.2 to -0.3 eV for Ti, -1.1 to -0.3 eV for Cr, +0.3 to +0.4 eV for Fe and +0.2 to +0.9 eV for Co (at most 0.3%), and no other element was tested. A distance between such a line and another element's has that error too, and shifts between like compounds should be surer. On the molecules by which we chose the PAW files, r²SCAN's shifts differed on average from those of all-electron PySCF, whose whole core relaxes, by 0.17 eV for Mo (3%; 4 molecules; 0.04 eV in the final-state part alone), 0.05 eV for C (1%; 10 molecules; 0.03 eV in the final-state part alone), 0.34 eV for Ru (5%; 3 molecules; 0.07 eV in the final-state part alone) and 0.03 eV for O (2%; 8 molecules; 0.05 eV in the final-state part alone). In tests on Al, Cu or Ru, a line moved by 0.02 eV on average and 0.07 at most with the holes twice as far apart, at the same coverage (6 holes, in PBEsol); by 0.01 eV on average and 0.02 at most with a finer k-mesh (6 holes, in PBEsol); by 0.04 eV on average and 0.14 at most with a cutoff of 600 eV and exact projectors (6 holes, in r²SCAN). At the top of a tall species the holes' distance moved one by 0.11 eV. No thicker slab of a metal was tested. No shift of a surface species from a free molecule was checked against measurements, and such a one also has the error of the face's vacuum level. The lines are for this coverage, and include the field of the species in the other cells. In three PBEsol tests outside metals, a quarter of the coverage moved a line by 0.14 to 0.37 eV, or 14 to 27% of the species' change to the vacuum level. A line also depends on its structure: bonds 0.02 Å shorter moved one molecule's Hf 4f by 0.22 eV.", "substrate": {"about": "Its own lines are of a hole in a supercell of 96 atoms of the bulk crystal, at the slab's calculated lattice. The scales' crystals have lattices of their own, so even a pure metal's line can differ a little from the one that sets its scale.", "binding_energy_eV": {"Ru 3d5/2": {"r²SCAN": 279.99, "RPBE": 280.0, "PBEsol": 279.99}}, "clean_face's_work_function_eV": {"r²SCAN": 5.21, "RPBE": 5.02, "PBEsol": 5.3}, "work_function_with_the_species_in_r²SCAN_eV": 3.97}, "lines": [{"line": "Mo 3d5/2", "atom": "Mo1", "which_is": "Mo in C6H6Mo, bonded to 6 C, and to O and 3 Ru of the surface", "atoms_like_it_with_itself": 1, "bond_lengths_ang": {"C": [2.3, 2.3, 2.32, 2.33, 2.34, 2.36], "surface O": [2.08], "surface Ru": [2.46, 2.52, 2.95]}, "height_over_the_clean_face's_outermost_heavy_atom_ang": 0.9, "binding_energy_eV": {"r²SCAN": 228.01, "RPBE": 228.0, "PBEsol": 228.02}, "shifts": [{"from": "free Mo(C6H6)2's Mo bonded to 12 C", "eV": {"r²SCAN": 0.8, "RPBE": 0.57, "PBEsol": 0.76}, "initial-state_part_in_r²SCAN_eV": 3.63, "final-state_part_in_r²SCAN_eV": -2.83}], "in_r²SCAN": {"bader_charge_without_and_with_the_hole_e": [1.11, 0.71], "species'_gain_of_bader_electrons_with_the_hole": 1.22, "correction_for_the_hole's_images_already_included_eV": 0.0}}, {"line": "C 1s", "atom": "C2", "which_is": "C in C6H6Mo, bonded to H, 2 C and Mo", "atoms_like_it_with_itself": 6, "bond_lengths_ang": {"H": [1.08], "C": [1.42, 1.42], "Mo": [2.3]}, "height_over_the_clean_face's_outermost_heavy_atom_ang": 2.5, "binding_energy_eV": {"r²SCAN": 284.55, "RPBE": 284.53, "PBEsol": 284.61}, "shifts": [{"from": "free Mo(C6H6)2's C bonded to H, 2 C and Mo", "eV": {"r²SCAN": -0.18, "RPBE": -0.33, "PBEsol": -0.17}, "initial-state_part_in_r²SCAN_eV": 2.05, "final-state_part_in_r²SCAN_eV": -2.23}], "in_r²SCAN": {"bader_charge_without_and_with_the_hole_e": [-0.1, -1.3], "species'_gain_of_bader_electrons_with_the_hole": 0.87, "range_of_the_like_atoms'_initial-state_shifts_from_this_one_eV": [-0.07, 0.11], "correction_for_the_hole's_images_already_included_eV": -0.01}}, {"line": "C 1s", "atom": "C3", "which_is": "C in C6H6 (which has no bond to the surface), bonded to H and 2 C", "atoms_like_it_with_itself": 6, "bond_lengths_ang": {"H": [1.08], "C": [1.39, 1.39]}, "height_over_the_clean_face's_outermost_heavy_atom_ang": 2.6, "doubt": "The hole draws much of an electron from the slab, although its species has no bond to the surface. That state may be weak in a spectrum, whose main line would then lie higher.", "binding_energy_eV": {"r²SCAN": 284.43, "RPBE": 284.37, "PBEsol": 284.39}, "shifts": [{"from": "free Mo(C6H6)2's C bonded to H, 2 C and Mo", "eV": {"r²SCAN": -0.3, "RPBE": -0.49, "PBEsol": -0.39}, "initial-state_part_in_r²SCAN_eV": 1.02, "final-state_part_in_r²SCAN_eV": -1.32}], "in_r²SCAN": {"bader_charge_without_and_with_the_hole_e": [-0.06, -1.25], "species'_gain_of_bader_electrons_with_the_hole": 0.67, "range_of_the_like_atoms'_initial-state_shifts_from_this_one_eV": [-0.01, 0.04], "correction_for_the_hole's_images_already_included_eV": -0.04}}, {"line": "Ru 3d5/2", "atom": "Ru4", "which_is": "surface Ru bonded to O and 9 Ru, and to Mo of the species", "atoms_like_it_with_itself": 2, "bond_lengths_ang": {"O": [2.06], "Ru": "2.56 to 2.84", "species Mo": [2.46]}, "height_over_the_clean_face's_outermost_heavy_atom_ang": -1.2, "binding_energy_eV": {"r²SCAN": 280.08, "RPBE": 280.07, "PBEsol": 280.07}, "shifts": [{"from": "the substrate's own line", "eV": {"r²SCAN": 0.09, "RPBE": 0.08, "PBEsol": 0.07}, "initial-state_part_in_r²SCAN_eV": 0.07, "final-state_part_in_r²SCAN_eV": 0.02}], "in_r²SCAN": {"bader_charge_without_and_with_the_hole_e": [0.04, -0.26], "correction_for_the_hole's_images_already_included_eV": 0.0}}, {"line": "O 1s", "atom": "O5", "which_is": "surface O bonded to 3 Ru, and to Mo of the species", "atoms_like_it_with_itself": 1, "bond_lengths_ang": {"Ru": [2.06, 2.06, 2.15], "species Mo": [2.08]}, "height_over_the_clean_face's_outermost_heavy_atom_ang": 0.2, "binding_energy_eV": {"r²SCAN": 530.72, "RPBE": 530.8, "PBEsol": 531.06}, "in_r²SCAN": {"bader_charge_without_and_with_the_hole_e": [-0.99, -0.72], "correction_for_the_hole's_images_already_included_eV": 0.0}}, {"line": "Ru 3d5/2", "atom": "Ru6", "which_is": "surface Ru bonded to 9 Ru, and to Mo of the species", "atoms_like_it_with_itself": 1, "bond_lengths_ang": {"Ru": "2.57 to 2.81", "species Mo": [2.52]}, "height_over_the_clean_face's_outermost_heavy_atom_ang": -1.2, "binding_energy_eV": {"r²SCAN": 279.66, "RPBE": 279.67, "PBEsol": 279.68}, "shifts": [{"from": "the substrate's own line", "eV": {"r²SCAN": -0.34, "RPBE": -0.33, "PBEsol": -0.32}, "initial-state_part_in_r²SCAN_eV": -0.29, "final-state_part_in_r²SCAN_eV": -0.05}], "in_r²SCAN": {"bader_charge_without_and_with_the_hole_e": [-0.12, -0.4], "correction_for_the_hole's_images_already_included_eV": 0.0}}], "agreement_of_the_functionals": {"shifts_whose_sign_they_agree_on": 4, "shifts_whose_sign_they_disagree_on": 0, "other_shifts_within_0.1_eV_of_zero_in_one_or_more": 1, "their_mean_span": "0.12 eV, or 36% of the shifts' mean size"}, "clean_face's_top_atoms'_binding_energies_in_r²SCAN_eV": ["O bonded to 3 Ru, 0.0 Å deep: 530.12", "Ru bonded to O and 9 Ru, 1.1 Å deep: 280.10", "Ru bonded to 9 Ru, 1.2 Å deep: 279.49", "Ru bonded to 12 Ru, 3.2 Å deep: 280.20"], "structure": {"about": "In Å, with z along the outward normal. The atoms with lines are numbered, and the rest of the species and the slab's nearest atoms follow.", "cell_ang": [[10.788, 0.0, 0.0], [-5.394, 9.343, 0.0], [0.0, 0.0, 21.0]], "atoms": ["Mo1 0.00 0.00 0.00", "C2 -0.57 1.48 1.66", "C3 -3.70 -3.66 1.76", "Ru4 -0.65 -1.19 -2.06", "O5 -1.93 -0.33 -0.69", "Ru6 0.70 1.28 -2.06", "C -5.04 -3.83 2.09", "C -5.91 -2.75 2.05", "C -5.44 -1.49 1.70", "C -4.10 -1.32 1.37", "C -3.23 -2.41 1.39", "H -3.03 -4.51 1.77", "H -5.41 -4.81 2.37", "H -6.96 -2.89 2.30", "H -6.12 -0.64 1.65", "H -3.74 -0.34 1.07", "H -2.19 -2.28 1.11", "C -0.76 0.19 2.20", "C 0.28 -0.76 2.17", "C 1.55 -0.40 1.64", "C 1.78 0.93 1.23", "C 0.72 1.86 1.20", "H -1.39 2.18 1.60", "H -1.75 -0.11 2.53", "H 0.09 -1.78 2.50", "H 2.34 -1.13 1.58", "H 2.75 1.21 0.84", "H 0.89 2.86 0.81", "Ru -2.00 1.31 -1.94", "Ru -3.43 -1.16 -2.00", "O 0.70 4.34 -0.87", "O 3.47 -0.33 -0.84", "Ru -0.62 -2.69 -4.13", "Ru -0.68 2.02 -4.10", "Ru 0.70 -3.38 -1.99", "Ru 0.71 -0.35 -4.10", "Ru 2.08 2.01 -4.12", "Ru 1.94 -1.13 -1.90", "Ru -2.01 -3.43 -2.10", "Ru -2.01 -0.32 -4.15", "Ru 2.13 3.51 -2.01", "Ru -0.73 3.54 -2.00", "Ru 3.40 1.31 -2.01", "Ru -4.69 1.22 -2.09"]}, "run_times": ["the ground state of a slab in VASP, in PBEsol and then RPBE and then r²SCAN (93 atoms): 2,098 s on 16 vCPUs (AMD EPYC).", "a core hole of a slab in VASP, in PBEsol and then RPBE and then r²SCAN, 6 runs (93 atoms): 1,336 to 2,395 s each on 16 vCPUs (AMD EPYC)."]}